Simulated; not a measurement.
{"film": "amorphous InGaZnO₄ (cooled at 3 K/ps)", "defect": "one added H", "method": "Plane-wave PAW DFT in VASP 6.6.1, with the potentials In_d, Ga_d_GW, Zn, O and H, at 450 eV, in a periodic amorphous cell of about 72 metal atoms, made self-consistent at the one k-point (¼, ¼, ¼). Each run begins with a rough one in PBEsol, which in a charged cell gives a BRMIX warning, as it starts from neutral atoms. Every run is a single point at a structure that r²SCAN relaxed in our DFT code, in a cell that a learned potential had quenched. A defect's structure is a minimum from a search about one site. It needn't be the lowest there, nor its charge the stable one. The cell has one defect for about 100 O, and a uniform background cancels any charge. Its O are matched to the perfect film's by the least movement, which also names any vacant site, and a distance from the defect is from the nearest of that site and its H. r²SCAN and LAK are meta-GGAs, and HSE06 is a screened hybrid. A hyperfine coupling, as ESR or ENDOR sees it, is between the cell's one unpaired electron and a nucleus, with the atoms at rest, scalar relativity and no spin–orbit coupling. It has an isotropic (Fermi contact) part and a dipolar one, and its principal values include both. The core's polarisation is included for O, and left out for the metals. The nuclear g-factors are 5.586 for ¹H, −0.758 for ¹⁷O, 1.231 for ¹¹⁵In, 1.344 for ⁶⁹Ga and 0.350 for ⁶⁷Zn, from PySCF's table. An atom's spin is that within its own sphere, so the atoms' spins add up to less than one, and H's small sphere holds only about 37% of a neutral H atom's. The spread is the share of the atoms over which the spin lies, by the participation ratio of their spins' sizes. The pattern's standard deviation is that in field of all the ESR lines together, resolved splittings included, from the couplings of all the cell's In, Ga and H, taken as those isotopes, over all directions, at a g of 2 and in a much greater field. It isn't one line's width, and where one nucleus gives most of it, ESR may see separate lines. In, Ga and Zn count as bonded to O within 2.65, 2.35 and 2.5 Å, and to H within 2.45, 2.2 and 2.25, and H to O within 1.3.", "film's_making": "The film is modelled by 8 cubic, periodic and stoichiometric cells of 168 atoms, with no surface and no hydrogen of their own. A learned potential cooled each from a melt, at 3 K/ps from 1,900 to 700 K, at no pressure. r²SCAN relaxed the cells to zero pressure, though a cube keeps a shear stress of about 1 GPa, and aged them: it put a vacancy (neutral, and +2) or a proton at each O, or a hydride beside each metal atom, relaxed, undid that and relaxed again, and kept any form that was over 0.04 eV lower with no O–O or metal–metal bond. A wider search can still find lower ones. A sputtered or ALD film isn't made so, and its structure may differ.", "known_errors": "Such a form is almost never the stable one, and many sites have none. Of about 2,100, 99% lay over the mean of the two neighbouring charges in HSE06, and a neutral H atom by 1.7 to 3.2 eV. In eight small radicals in r²SCAN, each element's largest principal values were on average within 3% of those of PySCF with all electrons. In another, whose spin lies in a p orbital of O, r²SCAN's isotropic part there was 50% too large, and HSE06's 4%. At a Zn with spin in its d shell, the core's term that is left out can exceed the isotropic coupling. In six defects' cells in r²SCAN, four k-points moved the largest isotropic coupling by at most 3%, though in three the gap closed, so a larger cell, which wasn't tried, might not hold the electron so. LAK's and HSE06's values are at r²SCAN's structure, and would differ at their own. No second code has repeated a film.", "lab_check": "Against the largest principal values at ten nuclei, of interstitial Zn in ZnSe, H in CaF₂, muonium in MgO and the radicals ZnH, GaO and InO, HSE06's median miss was 5%, with eight within 30%, which passes our bars of 15% and three quarters. r²SCAN's was 5%, and LAK's 6%. But the only Ga and In among them, in GaO and InO, were 46 and 68% too small in HSE06, 30 and 44% in r²SCAN, and 10 and 12% in LAK. We found no measured coupling of a vacancy, or in a film.", "series": "Hyperfine couplings: added H atoms in amorphous InGaZnO₄ (cooled at 3 K/ps)", "cell": {"name": "cell 4, site 98", "atoms_with_no_defect": "In24 Ga24 Zn24 O96", "side_Å": 12.76, "film's_density_g/cm³": 5.88}, "charge": "0", "hydrogen_is": "H on metal", "electrons": "one fewer than O²⁻, OH⁻, H⁻ and H₂ need, as with a neutral H atom or a hole on O", "spin's_spread": {"r²SCAN": 0.032, "LAK": 0.032, "HSE06": 0.029}, "atom_with_the_most_spin_in_its_sphere": {"r²SCAN": "H 168", "LAK": "H 168", "HSE06": "H 168"}, "nuclei,_which_are_any_H_and_the_atoms_with_the_most_spin_or_contact_density": [{"nucleus": "¹H of atom 168", "neighbours_(and_how_many_O_each_metal_has)": "Zn at 1.83 Å (4 O); nearest O at 2.16 and 2.39 Å", "spin_in_s,_p_and_d": {"r²SCAN": "0.255 0.001 0.000", "LAK": "0.256 0.001 0.000", "HSE06": "0.271 0.001 0.000"}, "isotropic_coupling_MHz": {"HSE06": 1031}, "principal_values_MHz": {"HSE06": [1027, 1031, 1035]}}, {"nucleus": "¹⁷O of atom 163", "neighbours_(and_how_many_O_each_metal_has)": "Ga at 1.85 Å (5 O), Zn at 2.07 Å (5 O), In at 2.12 Å (6 O); H at 2.16 Å", "from_the_defect_Å": 2.16, "in_the_perfect_film": "Ga at 1.83 Å (5 O), Zn at 2.04 Å (5 O), In at 2.10 Å (6 O)", "moved_from_there_Å": 0.08, "spin_in_s,_p_and_d": {"r²SCAN": "0.005 0.136 0.000", "LAK": "0.005 0.151 0.000", "HSE06": "0.005 0.134 0.000"}, "isotropic_coupling_MHz": {"HSE06": -31.2}, "principal_values_MHz": {"HSE06": [-4.7, -5.3, -83.7]}}, {"nucleus": "¹⁷O of atom 83", "neighbours_(and_how_many_O_each_metal_has)": "Ga at 1.87 Å (4 O), Zn at 1.89 Å (4 O), Zn at 1.94 Å (4 O)", "from_the_defect_Å": 2.39, "in_the_perfect_film": "Ga at 1.86 Å (4 O), Zn at 1.87 Å (4 O), Zn at 1.90 Å (4 O)", "moved_from_there_Å": 0.15, "spin_in_s,_p_and_d": {"r²SCAN": "0.004 0.124 0.000", "LAK": "0.004 0.131 0.000", "HSE06": "0.004 0.124 0.000"}, "isotropic_coupling_MHz": {"HSE06": -22.4}, "principal_values_MHz": {"HSE06": [1.6, 2.1, -70.8]}}, {"nucleus": "⁶⁷Zn of atom 53", "from_the_defect_Å": 1.83, "in_the_perfect_film": "O at 1.89, 1.90, 1.99 and 2.06 Å; nearest metal In at 2.95 Å", "moved_from_there_Å": 0.09, "spin_in_s,_p_and_d": {"r²SCAN": "-0.010 0.000 0.061", "LAK": "-0.011 -0.002 0.065", "HSE06": "-0.009 0.002 0.051"}, "isotropic_coupling_MHz": {"HSE06": -43.3}, "principal_values_MHz": {"HSE06": [-29.4, -45.8, -54.8]}}, {"nucleus": "⁶⁹Ga of atom 36", "from_the_defect_Å": 2.21, "in_the_perfect_film": "O at 1.83, 1.91, 1.99, 2.00 and 2.06 Å; nearest metal In at 3.01 Å", "moved_from_there_Å": 0.0, "spin_in_s,_p_and_d": {"r²SCAN": "-0.005 -0.006 0.002", "LAK": "-0.005 -0.007 0.001", "HSE06": "-0.005 -0.006 0.002"}, "isotropic_coupling_MHz": {"HSE06": -94.3}, "principal_values_MHz": {"HSE06": [-91.4, -93.7, -97.9]}}, {"nucleus": "⁶⁷Zn of atom 71", "neighbours": "O at 1.89, 1.98, 2.05 and 2.13 Å; nearest metal In at 2.83 Å", "from_the_defect_Å": 2.56, "in_the_perfect_film": "O at 1.87, 1.96, 2.04 and 2.14 Å; nearest metal In at 2.82 Å", "moved_from_there_Å": 0.02, "spin_in_s,_p_and_d": {"r²SCAN": "-0.003 -0.003 0.002", "LAK": "-0.003 -0.003 0.002", "HSE06": "-0.003 -0.003 0.002"}, "isotropic_coupling_MHz": {"HSE06": -12.5}, "principal_values_MHz": {"HSE06": [-12.1, -12.5, -12.8]}}, {"nucleus": "¹¹⁵In of atom 7", "neighbours": "O at 2.05, 2.09, 2.12, 2.21, 2.40 and 2.42 Å; nearest metal Zn at 3.12 Å", "from_the_defect_Å": 3.22, "in_the_perfect_film": "O at 2.05, 2.10, 2.10, 2.22, 2.42 and 2.43 Å; nearest metal Zn at 3.11 Å", "moved_from_there_Å": 0.02, "spin_in_s,_p_and_d": {"r²SCAN": "-0.001 -0.001 0.000", "LAK": "-0.002 -0.002 0.000", "HSE06": "-0.001 -0.001 0.000"}, "isotropic_coupling_MHz": {"HSE06": -26.0}, "principal_values_MHz": {"HSE06": [-25.2, -25.6, -27.3]}}], "ESR_pattern's_standard_deviation_mT": {"whole": {"r²SCAN": 18.6, "LAK": 18.7, "HSE06": 19.2}, "without_the_nucleus_that_adds_most": {"r²SCAN": 5.7, "LAK": 6.4, "HSE06": 5.6}}, "run_times": ["r²SCAN single point with spin, and hyperfine couplings, in VASP (169 atoms): 3,166 s on 16 vCPUs (AMD EPYC).", "LAK single point with spin, and hyperfine couplings, in VASP (169 atoms): 2,252 s on 16 vCPUs (AMD EPYC).", "HSE06 single point with spin, and hyperfine couplings, in VASP (169 atoms): 5,408 s on 32 vCPUs (AMD EPYC)."]}